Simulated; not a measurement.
{"formula": "In2S3", "space_group": "R-3c", "property": "barrier to an ion's migration", "of": {"ion": "S", "charge": -2, "mechanism": "vacancy", "path": "the easiest"}, "method": {"name": "r²SCAN in a supercell, on paths from nudged elastic bands in the learned potential PET-MAD", "program": "The DFT code, with UPET 0.3.1 and ASE 3.30 for the paths", "known_error": "For doubly charged ions in crystals without moments we have compared only four barriers with measurements, which plain r²SCAN missed by 0.1 to 0.3 eV, three of them too low."}, "notes": ["The barrier is the least energy, above the lowest form of one isolated vacancy, at which the hops that were found join into an endless path. The energy to make the vacancy, its binding to other defects, and zero-point motion are left out.", "The supercell has 80 atoms and repeats every 13.2 Å, with the crystal's lattice held. The vacancy is made by removing S²⁻, against a uniform background charge, so no polaron goes with it.", "The potential's own figures and the size corrections come from structures that the learned potential PET-MAD relaxed and DFT didn't. The potential was trained on r²SCAN, and has no notion of charge.", "Each energy has its own size correction, for the strain between the defect and its periodic copies, which the potential finds in a cell of 320 atoms.", "The search follows a limited number of forms and hops, and can miss a lower path.", "Fixed settings of the search for hops, unless a run says otherwise: BFGS relaxes the defect's forms to 0.015 eV/Å or for 150 steps, whichever comes first. Each hop is first relaxed halfway along, in up to 5 of the roomiest ways past the atoms in between. Only hops that may bear on a barrier, and a few more, get a band, by one of those ways. Another way gets one only if its middle lies below that band's top, so a lower way can be missed. A band starts with 5 to 9 images between its ends, and has springs of 1 eV/Å² and the improved tangent. FIRE moves it to 0.3 eV/Å or for 25 steps, and then, with its top image climbing and looser limits for the others, to 0.04 eV/Å or for 80 steps. A band that passes a resting place is split there. A top image that hasn't settled is then moved on its own, by BFGS. A hop is given up if its ends relax to other places, if over 0.12 eV/Å is left on its top image, or if an atom jumps over 2.2 Å between images. In a larger cell BFGS relaxes each form and saddle to 0.01 eV/Å or for 110 steps, with a saddle kept from moving along its unstable mode, or along its band if none is found. It counts as lost there if its fastest atom's distance to one of its 4 nearest neighbours changes by over 0.3 Å. Any band still running 120 minutes into the search is stopped, and so is any relaxation at 180 minutes.", "Fixed settings of the denser bands in PET-MAD: up to 12 hops that still have no saddle, and may decide the easiest path or the barrier that was asked for, get such bands from two starts, and keep the lower. Those have 7 to 35 images between their ends, whatever number the run has set, and springs of 5 eV/Å². FIRE moves them whole for up to 250 steps, and only then do their top images climb, by BFGS. They are given up 220 minutes into the search, and in this potential the search's other two limits on time are 180 minutes longer than usual.", "Fixed settings of DFT's correction of a hop: it takes up to 10 quasi-Newton steps, which start from the potential's force constants and move no atom over 0.2 Å. They end once the next is predicted to change the energy by under 0.02 eV, or 0.06 after the last that is allowed, and that change is added. A saddle whose first forces reach 0.15 eV/Å (rms) is also tested by a step off it, if any step is left.", "The remaining notes are on the crystal's structure and ground state.", "The measured crystal that matches it was made under high pressure, and may be only metastable at normal pressure.", "A real form can lie above another if it is made at high pressure or temperature. DFT can also misrank two forms, as r²SCAN puts rutile above anatase, and hcp Co above bcc."], "values": {"barrier_eV": 1.0, "path_crosses_the_crystal": "in all three directions", "hops_calculated_in_DFT": [{"between": "two S sites", "length_Å": 3.76, "saddle_above_the_lowest_form_eV": 1.0}], "neighbours_of_the_moving_ion": {"at_the_limiting_saddle": "3 In at 2.47 to 2.86 Å, 1 more In at 3.32 Å and 5 S at 3.40 to 3.82 Å", "nearest_other_atom_there": "In at 3.65 Å", "nearest_In_there_had_they_not_moved": "2.37 to 3.06 Å", "nearest_In_when_it_is_on_its_lattice_site": "4 at 2.57 to 2.71 Å"}, "size_correction_in_the_barrier_eV": 0.07, "by_the_learned_potential_alone": {"barrier_eV": 1.01, "energies_along_the_limiting_hop_without_size_correction_eV": [0.0, 0.15, 0.29, 0.46, 0.79, 0.94, 0.58, 0.26, 0.01], "limiting_hop_bows_by_Å": 0.6}}, "structure": {"cell": {"a": 6.6, "c": 17.729}, "sites": [["In", "12c", 0, 0, 0.1456], ["S", "18e", 0.2996, 0, 0.25]], "relaxed_in": "r²SCAN", "starting_structure": "a measured one from the Crystallography Open Database"}, "ground_state": {"method": "r²SCAN", "program": "dft", "energy_above_hull_meV_per_atom": 21, "magnetic_order": "none"}, "notes_on_the_results": {"notes": ["On the potential's vacancy and saddle, r²SCAN found forces of 0.05 eV/Å (rms). Relaxing them in r²SCAN moved atoms by up to 0.04 Å. That took 1 step for the vacancy and 1 step for the saddle.", "Of 4 candidate hops, the potential has a finished band for each. With no correction for the cell's size, it has the limiting hop's top at 0.94 eV. The lowest hops that this calculation left to the potential are one of 3.42 Å along ⟨1 −1 0⟩, with its top at 0.73 eV; one of 3.58 Å, at 1.52 eV; one of 4.02 Å in the ab plane, at 1.60 eV.", "In the supercell the potential has 0.94 eV for the saddle that limits its own easiest path, and on the same structures, with no atom moved, a second potential, PET-OMat, has 0.69 eV.", "The remaining notes are on the crystal's structure and ground state.", "The crystal lies 21 meV per atom above another structure of this formula, a measured one (COD 4000813) in space group I4_1/amd.", "At its size, the gap in r²SCAN is typically 20 to 40% too narrow, by our tests, and can be under half the real one."]}, "run_times": {"this_property": ["The learned potential PET-MAD, relaxations and nudged elastic bands for a vacancy's hops, then single points of the smaller cell in PET-OMat (79 atoms, at least 4 paths, minima and saddles relaxed again with 319 atoms): 4.0 min on 16 vCPUs (AMD EPYC).", "The learned potential PET-MAD, finite-difference Hessian to precondition DFT's steps, 2 runs (79 atoms): 55 to 58 s each on 4 vCPUs (Intel Xeon).", "r²SCAN single point, 4 runs (79 atoms, 1 k-point, charged cell): 36 to 50 s each on 4 vCPUs (AMD EPYC), summing to 2.9 min.", "Together these used 84 vCPU-minutes."]}}